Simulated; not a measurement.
{"formula": "K4Dy3PuS8", "space_group": "R-3m", "property": "refractive index and optical absorption", "method": {"name": "r²SCAN+rVV10 by independent particles, moved to HSE06's gap, without excitons, local fields, phonons or spin–orbit coupling", "program": "our DFT code", "known_error": "We have no test on magnets or with 4f electrons held in the core, and in our tests on 54 other crystals with direct gaps over 1.2 eV, it missed the refractive index measured below the gap by 3% on average."}, "notes": ["Spin–orbit coupling, which is left out, splits a partly filled f shell, and may change the gap and this spectrum markedly.", "The onsets share the error of HSE06's gap. We have no test on such magnets, and in our tests on four magnetic dioxides of actinides HSE06 missed the measured gap by 0.3 eV on average.", "Coordinates of k are in the reciprocal axes of the conventional cell.", "The remaining notes are on the crystal's structure and ground state.", "Dy is calculated as trivalent, with its 4f electrons held in the core, so their moment and levels are left out. Its PAW file is pslibrary's, regenerated with an added f projector that was set by agreement with VASP.", "A partly filled 5f shell has several states in r²SCAN, and a calculation can end in one that is up to 0.1 eV per atom above the lowest, with another gap and another ranking of the magnetic orders.", "r²SCAN puts the filled 5f levels of plutonium too high and the empty ones too low, so the real gap may be much wider than r²SCAN's.", "With spin–orbit coupling a gap in r²SCAN+rVV10 is usually too narrow, so it needn't be nearer the real one than the gap without.", "The ground state's values with spin–orbit coupling are our DFT code's without it, plus the changes that VASP finds in r²SCAN, since our DFT code can't add it with our PAW files that hold 4f electrons in the core.", "r²SCAN+rVV10 can choose the wrong magnetic order, or give one to a crystal that really has none."], "caution": "Some of these results are doubtful; see the notes after them.", "structure": {"cell": {"a": 8.092, "c": 21.768}, "sites": [["K", "3a", 0, 0, 0], ["K", "9e", 0.5, 0, 0], ["Dy", "9d", 0.5, 0, 0.5], ["Pu", "3b", 0, 0, 0.5], ["S", "6c", 0, 0, 0.2347], ["S", "18h", 0.1641, 0.8359, 0.0984]], "relaxed_in": "r²SCAN+rVV10", "starting_structure": "a calculated one from the Alexandria database"}, "values": {"refractive_index_at_long_wavelengths": 2.12, "electronic_permittivity": 4.47, "refractive_index_at_589_nm": 2.21, "refractive_index_at_589_nm_by_polarisation": {"across c": 2.27, "along c": 2.09}, "birefringence_at_long_wavelengths": 0.134, "birefringence_at_589_nm": 0.184, "abbe_number": null, "onset_of_direct_absorption_at_1_per_μm_eV": 2.67, "onset_above_band_gap_eV": 0.3, "onset_of_direct_absorption_at_10_per_μm_eV": 4.27, "direct_absorption_at_589_nm_per_μm": 0, "efficiency_of_an_ideal_solar_cell_0.5_μm_thick_by_direct_absorption_percent": 9.0}, "ground_state": {"method": "r²SCAN+rVV10", "program": "our DFT code", "energy_above_hull_meV_per_atom": 1, "magnetic_order_without_4f_moments": "ferromagnetic", "kind_of_order_is_decided_in_this_method": false}, "notes_on_the_results": {"notes": ["Every transition is moved up by 1.40 eV, which makes the least direct gap 2.37 eV, as in HSE06. That is also its band gap. The calculated cell is nearly 4 copies of a smaller one, whose bands it folds together, so the least direct gap here may be an indirect gap of that smaller cell.", "The transition across r²SCAN+rVV10's least direct gap, at a point near k = (0.31, 0.31, 0) in this cell's folded zone, is forbidden or nearly so: its Kane energy 2|p|²/m is under 0.01 eV. No transition at that point up to 3.0 eV higher has a mean Kane energy of 1 eV.", "Some polarisation reaches 1 per μm at 2.56 eV, and at 3.13 eV all of them do, a spread of 0.57 eV. By axis, it is first reached at 2.57 eV across c and 2.74 eV along c. In between, the strongest absorption falls back to 0.90 per μm, at 2.62 eV.", "Up to 9 eV, the mean ε₂, smoothed by 0.1 eV, has a peak of 5.4 at 5.6 eV.", "The mean index rises by 0.1181 from 656 to 486 nm, for an Abbe number of 10.2, which doesn't count, since the crystal absorbs at or near those wavelengths.", "Sunlight (AM1.5G) offers 7.9 mA/cm² above the band gap of 2.37 eV, of which a film 500 nm thick on a mirror, with no reflection at its front, absorbs 4.8. With only the radiative loss of a perfect absorber with that gap, a film's efficiency would be 9.0%. That is as uncertain as the absorption near the edge.", "The shift exceeds the gap that it corrects, so the strength of the absorption near the edge is uncertain. Where that absorption is strong, the index is uncertain too, even at long wavelengths. In a magnet one shift for all transitions is crude, and those within an ion's own shell, which colour many such crystals, are missing. Its magnetic order, with its orbitals, has less symmetry than the given structure, and so adds to any difference between polarisations. Domains, or warmth, would average that part out. With Pu, spin–orbit coupling could lower the edge by anything from almost nothing to about 1.2 eV, and no value from this spectrum is corrected for that. If p, d or f levels of Pu form a band edge, spin–orbit coupling mixes them, which can brighten a weak or forbidden transition, though not one that parity forbids, and can shrink the spread between polarisations. The 4f electrons of Dy are held in the core, so every transition from or to them is missing, and the real crystal can absorb light below these onsets. r²SCAN+rVV10 misplaces the f levels of Pu, so the transitions from or to them are unreliable.", "The order of its spins splits polarisations that the given structure makes alike, so the spread of the onsets is unsure, and the birefringence may owe something to that order.", "The remaining notes are on the crystal's structure and ground state.", "The ground state's moments on plutonium are the spins alone, without the orbital moments that spin–orbit coupling brings. The real moments on plutonium, and their order, may be quite different, or they may vanish.", "The magnetic order is undecided, since the lowest states are too close to rank with confidence.", "The ground state's band edges weren't searched for again with spin–orbit coupling, so its gap with that may be too wide."]}, "run_times": {"this_property": ["Our DFT code, HSE06 single point with band energies, 2 runs (16 atoms, 16 k-points, bands at 6 k-points, spin-polarised): 9.2 to 9.5 min each on 16 vCPUs (Intel Xeon).", "Our DFT code, PBEsol+U single point, 2 runs (16 atoms, 9 k-points, spin-polarised): 6 to 10 s each on 4 vCPUs (AMD EPYC).", "Our DFT code, PBEsol+U search for the lowest filling of the orbitals (16 atoms, 9 k-points, spin-polarised, light settings): 28 s on 4 vCPUs (AMD EPYC).", "Our DFT code, r²SCAN+rVV10 single point with independent-particle optics, 2 runs (16 atoms, 120 k-points, spin-polarised): 2.2 min (1 k-point for the optics, 52 empty bands) and 39 min (102 empty bands, k·p interpolation between the k-points) on 16 vCPUs (Intel Xeon).", "Together these used 16 vCPU-hours."]}}